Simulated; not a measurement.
{"formula": "Ag5VO4F2", "space_group": "Amm2", "property": "large polarons", "method": {"name": "r²SCAN, by Fröhlich's model and Feynman's solution of it, from the band masses, the Born charges and the vibrations at Γ", "program": "dft", "known_error": "In our tests on six simple semiconductors and halides, the electrons' coupling lay within 20% of the value that follows from measurements in five (listed by Devreese, arXiv:cond-mat/0004497) and was half of it in CuCl (whose measured phonon we took from memory), and holes, edges of d or f bands and compounds of Pb, Bi or Po weren't tested."}, "notes": ["Masses are in electron masses, at the polar phonons' energy from each band edge, and α is the Fröhlich coupling. The model leaves out short-range forces, which can trap a carrier whatever its α.", "Here k is in the reciprocal vectors of the cell that is given.", "The remaining notes are on the crystal's structure and ground state.", "r²SCAN puts Cu's and Ag's filled d levels too high, so such a compound's gap is typically 0.8 to 1.5 eV too narrow, and can close."], "caution": "Some of these results are doubtful; see the notes after them.", "structure": {"cell": {"a": 6.962, "b": 8.994, "c": 5.486}, "sites": [["Ag", "2a", 0, 0, 0], ["Ag", "8f", 0.2508, 0.1645, 0.3723], ["V", "2b", 0.5, 0, 0.8457], ["O", "4c", 0.3033, 0, 0.0364], ["O", "4e", 0.5, 0.1568, 0.6656], ["F", "4d", 0, 0.1875, 0.6635]], "relaxed_in": "r²SCAN", "starting_structure": "a calculated one from the Alexandria database"}, "values": {"electron_frohlich_coupling": 3.0, "electron_polaron_binding_meV": 107, "electron_polaron_mass_m_e": 3.1, "hole_frohlich_coupling": 4.46, "hole_polaron_binding_meV": 156, "hole_polaron_mass_m_e": null, "mean_longitudinal_polar_phonon_meV": 34}, "ground_state": {"method": "r²SCAN", "program": "dft", "energy_above_hull_meV_per_atom": 24, "magnetic_order": "none"}, "notes_on_the_results": {"notes": ["ε∞ is 5.16 and ε₀ is 11.9, and 1/ε∞ − 1/ε₀, as a mean over directions, is 0.109. The longitudinal polar modes that screen most lie between 14 and 102 meV. One mean stands for them only roughly.", "Electrons, at Γ: the conductivity mass is 1.6, and α uses ⟨√m⟩² = 1.6. Summed over the polar modes, α is 3.00, and with a mean phonon of 34 meV the length √(ħ/2mω) is 8.2 Å. The polaron is bound by 107 meV, and its mass is 3.1.", "Holes, at the zone-boundary point k = (0.5, 0.5, 0.5): the conductivity mass is 2.3, and α uses ⟨√m⟩² = 3.1. Summed over the polar modes, α is 4.46, and with a mean phonon of 33 meV the length √(ħ/2mω) is 6.1 Å. The polaron is bound by 156 meV, and its mass is 17. With the band's anisotropy, the coupling is taken to add to the polaron's mass as α = 6.16 would in a round band. By direction and band, the masses run from about 1.4 to 57 or more, so one mass stands for them only roughly. The polaron's mass counts as no value, since at so strong a coupling it rises steeply with any error in α, and the carrier may trap itself.", "The lowest vibration at Γ, at 15 cm⁻¹, is too near zero to tell whether the crystal would distort.", "In this method a strain lowers the structure's energy, so it is mechanically unstable, and these values are for it undistorted.", "With so narrow a calculated gap, ε∞ and a light band's mass can be far off, and the polarons' values with them."]}, "run_times": {"this_property": ["r²SCAN DFPT Γ-point phonons, permittivity and Born charges with their ground state (12 atoms, 144 k-points, further k-points of its own for the field's response): 2.4 min on 16 vCPUs (Intel Xeon).", "r²SCAN single point with band energies, 2 runs (12 atoms, 60 k-points): 25 s (bands at 56 k-points) and 37 s (bands at 105 k-points) on 4 vCPUs (Intel Xeon).", "Together these used 43 vCPU-minutes."]}}